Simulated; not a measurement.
{"formula": "ScSnTe", "space_group": "P4/nmm", "property": "Bader charges", "method": {"name": "r²SCAN+rVV10, with Bader's analysis of the density", "program": "our DFT code", "known_error": "In our tests on over 100 crystals, our DFT code's and VASP's mean charges of an element differed by 0.01 e in the median, and by about 0.3 e at most, in perchlorates, where our DFT code's match a calculation with all the electrons."}, "notes": ["A Bader charge is not an oxidation state: in a salt it's usually smaller, and in an alloy it also counts how the atoms share the space.", "Our own script averages the atoms' charges, and gives any maximum of the density on a bond between two like atoms of a non-metal or metalloid to those atoms.", "Electrons between the atoms, as in an electride, count as an atom's unless the density has a maximum there.", "The values leave out spin–orbit coupling."], "structure": {"origin_choice": 2, "cell": {"a": 4.076, "c": 8.995}, "sites": [["Sc", "2c", 0.25, 0.25, 0.2788], ["Sn", "2a", 0.75, 0.25, 0], ["Te", "2c", 0.25, 0.25, 0.6234]], "relaxed_in": "r²SCAN+rVV10", "starting_structure": "a calculated one from the Alexandria database"}, "values": {"mean_charges_e": {"Sc": 1.58, "Sn": -0.47, "Te": -1.11}, "mean_basin_volumes_Å3": {"Sc": 12.3, "Sn": 27.5, "Te": 34.9}}, "ground_state": {"method": "r²SCAN+rVV10", "program": "our DFT code", "energy_above_hull_meV_per_atom": 83, "magnetic_order": "none"}, "run_times": {"this_property": ["Our DFT code, r²SCAN+rVV10 single point with Bader charges (6 atoms, 576 k-points): 16 s on 4 vCPUs (AMD EPYC)."]}}